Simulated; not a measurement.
{"formula": "Fr2LiMoBr6", "space_group": "Fm-3m", "property": "Bader charges", "method": {"name": "r²SCAN+U+rVV10 (U = 2.7 eV on Mo), with Bader's analysis of the density", "program": "our DFT code", "known_error": "In our tests on over 100 crystals, our DFT code's and VASP's mean charges of an element differed by 0.01 e in the median, and by about 0.3 e at most, in perchlorates, where our DFT code's match a calculation with all the electrons."}, "notes": ["A Bader charge is not an oxidation state: in a salt it's usually smaller, and in an alloy it also counts how the atoms share the space.", "Our own script averages the atoms' charges, and gives any maximum of the density on a bond between two like atoms of a non-metal or metalloid to those atoms.", "The values leave out spin–orbit coupling.", "The remaining notes are on the crystal's structure and ground state.", "Nearly all the compounds of Fr from which the hull is built are copies of like elements' compounds, so a missing competing phase is likelier than usual.", "r²SCAN+U+rVV10 can choose the wrong magnetic order, or give one to a crystal that really has none."], "caution": "The crystal's structure or ground state is in some doubt; see the notes after the results.", "structure": {"cell": {"a": 10.792}, "sites": [["Fr", "8c", 0.25, 0.25, 0.25], ["Li", "4a", 0, 0, 0], ["Mo", "4b", 0.5, 0.5, 0.5], ["Br", "24e", 0.2561, 0, 0]], "relaxed_in": "r²SCAN+U+rVV10 (U = 2.7 eV on Mo)", "starting_structure": "a guess, made by putting other elements into another crystal's structure, with its cell estimated from like compounds, by learned potentials and a fit to DFT's volumes"}, "values": {"mean_charges_e": {"Fr": 0.86, "Li": 0.92, "Mo": 1.57, "Br": -0.7}, "mean_basin_volumes_Å3": {"Fr": 39.9, "Li": 4.1, "Mo": 15.3, "Br": 35.8}}, "ground_state": {"method": "r²SCAN+U+rVV10", "program": "our DFT code", "energy_above_hull_meV_per_atom": 4, "magnetic_order": "antiferromagnetic"}, "notes_on_the_results": {"notes": ["The remaining notes are on the crystal's structure and ground state.", "The gap in r²SCAN+U+rVV10 may be too narrow, but a U on Mo or W can also open a gap in a crystal that is really a metal."]}, "run_times": {"this_property": ["Our DFT code, r²SCAN+U+rVV10 single point with Bader charges (20 atoms, 64 k-points, spin-polarised): 34 s on 16 vCPUs (Intel Xeon)."]}}